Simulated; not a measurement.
{"formula": "CoNi6Sn", "space_group": "P-6m2", "property": "Mössbauer parameters", "of": {"nucleus": "119Sn"}, "method": {"name": "r²SCAN", "program": "dft", "known_error": "In our tests its isomer shifts missed 27 measured ones by 0.12 mm/s on average, and its splittings were typically a quarter off, and too large for tin(II)."}, "notes": ["The parameters are for atoms at rest. Velocities are for the γ ray of 23.87 keV. The splitting has the sign of eQVzz, for the excited level's tabulated quadrupole moment Q of −132 mb (Stone, IAEA, INDC(NDS)-0833, 2021).", "The hyperfine field rests on the calculated magnetic order, leaves out its orbital and dipolar parts, and isn't given as a value. At Sb in Pd₂MnSb it was 15% too large (Phys. Rev. C 13, OSTI 7362589).", "The isomer shift is against CaSnO₃ or SnO₂, from the density at the nucleus by a straight line that is fitted to the measured shifts of 27 sites. How well it ranks similar crystals hasn't been tested.", "Spin–orbit coupling is left out, which can move the gradients at and beside Sn. In our tests it moved some heavy elements' by next to nothing, and Bi's in Bi₂Se₃ by over half.", "The gradients are those of the magnetic state, whose order, uneven filling of the orbitals or slight distortion can give a site a gradient or an asymmetry that the structure's symmetry forbids.", "The remaining notes are on the crystal's structure and ground state.", "r²SCAN puts the magnetic metals Cr, Fe and Co too low in energy beside many of their compounds, so one that has been made can seem unstable, most of all where that element is among its competing phases.", "r²SCAN can give a metal moments that are too large, or that the real one lacks, and can choose the wrong order."], "structure": {"cell": {"a": 5.094, "c": 4.144}, "sites": [["Co", "1a", 0, 0, 0], ["Ni", "3j", 0.5093, 0.4907, 0], ["Ni", "3k", 0.8351, 0.1649, 0.5], ["Sn", "1d", "1/3", "2/3", 0.5]], "relaxed_in": "r²SCAN", "starting_structure": "a calculated one from the Open Quantum Materials Database"}, "values": {"sites": {"Sn": {"isomer_shift_mm_per_s": 1.3, "quadrupole_splitting_mm_per_s": -0.12, "Vzz_1e21_V_per_m2": 1.5, "asymmetry": 0, "Vzz_axis": "along c", "contact_hyperfine_field_T": null}}}, "ground_state": {"method": "r²SCAN", "program": "dft", "energy_above_hull_meV_per_atom": 85, "magnetic_order": "ferromagnetic"}, "notes_on_the_results": {"notes": ["At Sn the calculation gives a contact hyperfine field of +32.3 T, counted as positive along the crystal's net spin moment.", "By Löwdin's projections, Sn's valence shell holds 1.43 s and 3.26 p electrons, of which the p orbital along the axis of Vzz holds 1.10 electrons, and the two across it 1.08 each on average. These counts move charge from anions to cations, so they compare only between sites with like neighbours, and to about 0.03 electron. In our tests an imbalance of under 0.2 electron followed the gradient poorly. In a few test crystals an s electron was worth about +3.6 mm/s of shift, and a p electron −0.4."]}, "run_times": {"this_property": ["r²SCAN single point with electric field gradients, 2 runs (8 atoms, spin-polarised): 66 s (2,535 k-points) and 5.0 min (5,120 k-points) on 16 vCPUs.", "r²SCAN single point (8 atoms, 1,200 k-points, spin-polarised): 3.1 min on 4 vCPUs (Intel Xeon).", "Together these used 1.8 vCPU-hours."]}}